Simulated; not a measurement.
{"title": "Selective deposition: the packing of a layer of BuSH [butanethiol] on Ru(0001), with a full layer of H in fcc hollows", "series": [{"series": "Selective deposition: a layer of BuSH [butanethiol] on each surface", "what_changes": "the surface"}, {"series": "Selective deposition: a layer of each inhibitor on Ru(0001), with a full layer of H in fcc hollows", "what_changes": "the inhibitor"}], "layer": "a layer of C₄H₉S from BuSH, held by S–Ru bonds", "equation": "BuSH → C₄H₉S* + ½ H₂", "notation": "A star marks what is bound to the surface.", "method": {"slab": "The slab was cut from the bulk crystal, with 4 atomic layers. The lowest 2 are held at the bulk's places. Its pattern was then repeated in a wider cell. For this record DFT relaxed all but the 50 held atoms of the slab's 125 (Ru₁₀₀H₂₅), in a periodic cell of 13.49 by 13.49 Å at 120° (1.57 nm²) that is 27.5 Å high.", "dft": "Plane-wave PAW DFT, with a cutoff of 510 eV (around which the plane waves fade out), a 2×2 mesh of k-points shifted from Γ by 0.5 and 0.5 of a step, Gaussian smearing of 0.2 eV and a dipole correction. Each gas is one molecule in a box, at the same cutoff. Structures were converged on r²SCAN+rVV10's own forces, nearly always to 0.04 eV/Å, and to 0.1 unless a doubt says otherwise, by our optimiser, in which a learned potential only chooses the next point. Each energy is then a single point with a search for lower electronic states, magnetic ones included. The values in optB88-vdW, rev-vdW-DF2 and RPBE are such single points on r²SCAN+rVV10's structures, and not those methods' own minima or saddles. RPBE has no dispersion term, so can put a state that dispersion binds, as it does a large adsorbed molecule, far too high.", "form": "Its form is the product of a first reaction on the clean face: scission of its S–H bond. The hydrogen that it leaves on the face is taken to go as H₂, with no barrier calculated. The fragment may well go on to lose more, which this layer leaves out.", "search": "Molecules were added one at a time, from 789 starts in all, which the potential PET-MAD (PET-MAD-S 1.6, learned from r²SCAN without spin), with D3(BJ) added, relaxed and ranked. The molecules could change their sites, and evenly spaced starts were tried too. The best were also annealed from 450 K with a second learned potential. At each listed coverage DFT took a few steps from the best few of each search, and relaxed the lowest. A lower packing may exist."}, "known_errors": ["This method's transition states missed our check against measurements: r²SCAN+rVV10 put 18 of 19, mostly of small molecules on silicon and metals, lower against the gas than experiments do, and was off by 0.38 eV on average (76% of their mean size, or 3.7 decades in a rate at 250 °C), and rev-vdW-DF2 by 0.30 eV (59%). A second check judged r²SCAN+rVV10's mean errors by pass marks that we fixed beforehand. Its measurements are mostly of small molecules, and its desorptions mostly of weakly bound ones, near 200 K. The 55 free-energy barriers to desorption from metals were 22% off, mostly too high, which passes, but is no better than guessing one value for all (rev-vdW-DF2 was 30% off, mostly too low, and misses). Without Au and Ag r²SCAN+rVV10's error is 32%, which would miss. The 31 on bare oxides and graphite were 18% off, which passes (rev-vdW-DF2 was 29% off, and misses). The 20 prefactors of desorption were 1.5 decades off, mostly too high, which only just passes, but is no better than guessing one value for all. The 16 free-energy barriers to a first reaction on metals were 26% off, mostly too low, which misses (rev-vdW-DF2 was 26% off, mostly too low, and misses). The 14 free-energy barriers to a layer's decomposition on metals were 51% off, mostly too high, which misses, and is no better than guessing one value for all (rev-vdW-DF2 was 50% off, and misses). The worst was four times too high, in a perfect layer that left its fragments no free site, and 3 more layers gave no value. The 10 chances that a precursor reacts at a collision were 4.2 decades off, too high in 8, which misses, and is no better than guessing one value for all (rev-vdW-DF2 was 4.0 decades off, too high in 8, and misses). About half of those references are our estimates from the dose that saturates a face, whereas the calculation is for its best site. The 12 chances that H₂ or CH₄ reacts at a collision with a metal were 1.6 decades off, too high in 12, which passes (rev-vdW-DF2 was 1.0 decades off, too high in 10, and passes). The 43 full layers' densities were 27% off, which misses. On metals the outcome was right for 42 of 43 molecules that react on heating, and 18 of 27 that leave whole, which misses. Another 5 of its slowest cases hadn't ended. No rate was checked for a precursor of Mo, Ru or Hf, on a native oxide, or for any precursor on a layer.", "Of 30 random early layers that were searched again, twice as hard and from another seed, 28 (nine on conductors) were compared in r²SCAN+rVV10, as the other two had since been given another form. The full layer's count changed in 10 (36%), by one molecule in seven and by two in three, so its density is rough. At the same coverage the mean energy of adding moved by 0.05 eV on average (4% of its mean size), either way. The first molecule's moved by over 0.1 eV in five, and by 0.69 eV (32%) at most.", "Every molecule takes one form, that of the first on the clean face, and counts only if it lies about as close to the face as that. Later reactions, such as further bonds to the face or cross-links, are left out, as are the barriers to adding each molecule. The cell holds a whole number of molecules, so the density comes in steps of 0.63 per nm². A real layer has disorder and gaps that so small a cell can't show.", "Energies are electronic ones, extrapolated to no smearing, with no zero-point, thermal or entropy terms and no spin–orbit coupling. They hold for this slab and coverage, and the slab's size wasn't varied for this case.", "These are calculated steps on ideal slabs, and no forecast of whether or where a film grows, even where the methods agree. A rule that we built on such steps called 22 of 50 published cases of selective deposition rightly (44%), where always saying “no selectivity” gets 25."], "coverages": {"about": "An energy of adding is the equation's, for each molecule that was added since the row before, and is negative where that is favourable. Heights are those of each molecule's top atom above the clean face's four highest heavy atoms. The hidden share and the widest opening (a circle's diameter) are of the molecules' van der Waals spheres, seen from straight above. The spacing is the mean distance to the nearest molecule's foot. Charges are Bader's, for each molecule's largest fragment. All but the energies are r²SCAN+rVV10's.", "in_order": [{"molecules": 0, "per_nm2": 0.0, "dipole_e_Å": 0.11, "work_function_eV": 5.04}, {"molecules": 1, "per_nm2": 0.6, "bonds_to_the_face": {"S–Ru": {"for_each_molecule": 2.0, "mean_Å": 2.38}}, "heights_Å": [5.7], "spacing_Å": 13.5, "hidden_share": 0.2, "widest_opening_Å": 9.5, "charge_e": -0.14, "dipole_e_Å": 0.53, "work_function_eV": 4.56}, {"molecules": 2, "per_nm2": 1.3, "bonds_to_the_face": {"S–Ru": {"for_each_molecule": 2.0, "mean_Å": 2.57}}, "formulas_after_protons_moved": {"C₄H₁₀S": 1, "C₄H₉S": 1}, "heights_Å": [5.0, 5.7], "spacing_Å": 3.4, "hidden_share": 0.4, "widest_opening_Å": 7.2, "charge_e": -0.05, "dipole_e_Å": 0.89, "work_function_eV": 4.14}, {"molecules": 3, "per_nm2": 1.9, "bonds_to_the_face": {"S–Ru": {"for_each_molecule": 1.7, "mean_Å": 2.45}}, "formulas_after_protons_moved": {"C₄H₁₀S": 1, "C₄H₉S": 2}, "heights_Å": [5.0, 5.4, 5.4], "spacing_Å": 3.3, "hidden_share": 0.62, "widest_opening_Å": 6.0, "charge_e": -0.1, "dipole_e_Å": 1.04, "work_function_eV": 3.97}, {"molecules": 4, "per_nm2": 2.5, "bonds_to_the_face": {"S–Ru": {"for_each_molecule": 1.5, "mean_Å": 2.45}}, "formulas_after_protons_moved": {"C₄H₁₀S": 1, "C₄H₉S": 3}, "heights_Å": [5.0, 5.0, 5.2, 5.3], "spacing_Å": 3.4, "hidden_share": 0.83, "widest_opening_Å": 2.9, "charge_e": -0.13, "dipole_e_Å": 1.0, "work_function_eV": 4.02}, {"molecules": 5, "per_nm2": 3.2, "bonds_to_the_face": {"S–Ru": {"for_each_molecule": 1.6, "mean_Å": 2.44}}, "formulas_after_protons_moved": {"C₄H₁₀S": 1, "C₄H₉S": 4}, "heights_Å": [5.0, 5.0, 5.8, 6.7, 7.8], "spacing_Å": 3.4, "hidden_share": 0.88, "widest_opening_Å": 2.1, "charge_e": -0.14, "dipole_e_Å": 1.15, "work_function_eV": 3.83}, {"molecules": 6, "per_nm2": 3.8, "bonds_to_the_face": {"S–Ru": {"for_each_molecule": 2.3, "mean_Å": 2.42}}, "formulas_after_protons_moved": {"C₄H₁₀S": 1, "C₄H₉S": 5}, "heights_Å": [5.5, 5.5, 6.4, 6.9, 7.9, 7.9], "spacing_Å": 3.8, "hidden_share": 0.93, "widest_opening_Å": 1.1, "charge_e": -0.19, "dipole_e_Å": 1.63, "work_function_eV": 3.26}, {"molecules": 7, "per_nm2": 4.4, "is": "the full layer", "bonds_to_the_face": {"S–Ru": {"for_each_molecule": 2.1, "mean_Å": 2.43}}, "formulas_after_protons_moved": {"C₄H₁₀S": 2, "C₄H₉S": 5}, "heights_Å": [5.5, 6.7, 7.1, 7.1, 7.9, 8.0, 8.1], "spacing_Å": 3.5, "hidden_share": 0.93, "widest_opening_Å": 1.8, "charge_e": -0.16, "dipole_e_Å": 1.85, "work_function_eV": 3.0}, {"molecules": 8, "per_nm2": 5.1, "is": "one more than the full layer", "bonds_to_the_face": {"S–Ru": {"for_each_molecule": 1.9, "mean_Å": 2.42}}, "formulas_after_protons_moved": {"C₄H₁₀S": 2, "C₄H₉S": 6}, "heights_Å": [5.5, 6.9, 7.1, 7.2, 7.9, 8.0, 8.0, 8.4], "spacing_Å": 3.4, "hidden_share": 0.99, "widest_opening_Å": 0.6, "charge_e": -0.17, "dipole_e_Å": 1.72, "work_function_eV": 3.15}]}, "full_layer": {"criterion": "By our own criterion the layer is full once further molecules would each gain over 0.5 eV less than the first, on average. That is the least limit that we use.", "molecules": 7, "per_nm2": 4.4, "count_by_each_method_among_the_listed_coverages": {"r²SCAN+rVV10": 7, "rev-vdW-DF2": 8, "optB88-vdW": 8, "RPBE": 6}}, "values": [{"quantity": "the energy of adding the first molecule", "eV": {"r²SCAN+rVV10": -0.57, "rev-vdW-DF2": -0.47, "optB88-vdW": -0.48, "RPBE": 0.62}, "agreement": "The slab's 3 methods with dispersion agree on the sign, and span 0.10 eV, or 18% of r²SCAN+rVV10's value. RPBE, without dispersion, has the opposite sign to r²SCAN+rVV10."}, {"quantity": "the mean energy of adding a molecule, up to the full layer", "eV": {"r²SCAN+rVV10": -0.79, "rev-vdW-DF2": -0.69, "optB88-vdW": -0.78, "RPBE": 0.64}, "agreement": "The slab's 3 methods with dispersion agree on the sign, and span 0.10 eV, or 13% of r²SCAN+rVV10's value. RPBE, without dispersion, has the opposite sign to r²SCAN+rVV10."}], "notes": ["On a 3×3 mesh of k-points, r²SCAN+rVV10 moves the first molecule's energy by -0.01 eV (1%).", "On a 3×3 mesh of k-points, r²SCAN+rVV10 moves the full layer's mean energy by +0.01 eV (1%)."], "structure": {"about": "The full layer as r²SCAN+rVV10 relaxed it, in Å, without the hydrogens on carbon. The vacuum lies along +z.", "cell_in_the_plane": [[13.49, 0.0], [-6.74, 11.68]], "molecules": ["C -2.81 11.69 17.13; C -2.85 10.23 16.69; C -1.51 9.78 16.12; C -1.49 8.29 15.86; S 0.08 7.77 15.09", "C 3.33 3.19 18.27; C 1.83 3.06 18.10; C 1.24 3.95 17.00; C 1.71 3.60 15.58; S 0.48 4.36 14.41", "C -2.92 5.92 18.71; C -2.64 5.44 17.29; C -3.41 4.18 16.94; C -3.01 3.52 15.63; S -2.75 4.69 14.20", "C 7.71 1.88 19.45; C 7.87 1.20 18.10; C 7.17 1.96 16.98; C 7.28 1.24 15.65; S 6.82 2.31 14.20", "C 6.33 11.64 19.49; C 5.80 12.27 18.21; C 6.50 11.71 16.97; C 6.01 12.39 15.71; S 6.77 11.68 14.18", "C 3.49 8.95 18.63; C 2.54 8.75 17.46; C 2.86 9.66 16.28; C 4.09 9.27 15.48; S 3.93 7.70 14.52", "C 6.42 6.51 19.69; C 6.38 5.57 18.50; C 5.43 6.03 17.40; C 5.47 5.17 16.15; S 7.00 5.41 15.20"], "atoms_of_the_face_that_they_are_bonded_to": "Ru 12.21 0.74 12.37; Ru 6.75 0.82 12.36; Ru 1.33 0.74 12.37; Ru 10.82 3.20 12.35; Ru 8.05 3.08 12.35; Ru 5.38 3.10 12.35; Ru 0.04 3.17 12.39; Ru 9.46 5.45 12.39; Ru 6.76 5.45 12.39; Ru 1.36 5.37 12.45; Ru -1.35 5.43 12.29; Ru 5.35 7.80 12.57; Ru 2.76 7.83 12.40; Ru -0.02 7.82 12.53; Ru 6.77 10.14 12.31; H -0.08 6.43 15.26; H -6.47 6.75 15.29"}, "notes_on_the_results": {"doubts": ["By r²SCAN+rVV10 this form wouldn't be taken up in 100 s at 100 Pa and then stay for a second, between 100 and 300 °C, so the layer may not form.", "At 200 °C, with the inhibitor at 100 Pa and what it gives off at 0.1 Pa, this layer's free energy is about 0.5 eV a cell above that of a layer of 6 molecules, by r²SCAN+rVV10 and a lone molecule's thermal terms. So it would fill only with more of the inhibitor, or less of that gas."]}, "run_times": ["search for a layer's packing with the learned potential PET-MAD and D3(BJ), 10 runs (139 to 265 atoms): 354 to 1,696 s each on 32 vCPUs (AMD EPYC).", "r²SCAN+rVV10 relaxation, with the learned potential PET-MAD choosing the steps, 3 runs (125 to 209 atoms): 202 to 1,979 s each on 16 vCPUs (AMD EPYC, Intel Xeon).", "r²SCAN+rVV10 single point, with a search for lower electronic states, 13 runs (125 to 265 atoms): 1,509 to 5,574 s each on 16 vCPUs (AMD EPYC, Intel Xeon).", "anneals by molecular dynamics, and relaxations with a learned potential, and not DFT, 10 runs (139 to 265 atoms): 139 to 200 s each on one shared H100.", "r²SCAN+rVV10 start of a relaxation, with the learned potential PET-MAD choosing the steps, 45 runs (139 to 265 atoms): 233 to 1,632 s each on 16 vCPUs (AMD EPYC, Intel Xeon).", "r²SCAN+rVV10 relaxation of a molecule in the DFT code, with the learned potential PET-MAD choosing the steps, 2 runs (2 to 15 atoms): 13 to 36 s each on 8 vCPUs (AMD EPYC).", "r²SCAN+rVV10 single point of a molecule in the DFT code, with a search for lower electronic states, 2 runs (2 to 15 atoms): 14 to 39 s each on 8 vCPUs (AMD EPYC).", "search for a layer's weakest molecule with the learned potential PET-MAD and D3(BJ) (223 atoms): 253 s on 16 vCPUs (AMD EPYC).", "rev-vdW-DF2 single point, with a search for lower electronic states, 9 runs (125 to 237 atoms): 542 to 1,438 s each on 16 vCPUs (AMD EPYC, Intel Xeon).", "optB88-vdW single point, with a search for lower electronic states, 9 runs (125 to 237 atoms): 478 to 1,286 s each on 16 vCPUs (AMD EPYC, Intel Xeon).", "RPBE single point, with a search for lower electronic states, 9 runs (125 to 237 atoms): 549 to 1,164 s each on 16 vCPUs (AMD EPYC, Intel Xeon).", "rev-vdW-DF2 single point of a molecule in the DFT code, with a search for lower electronic states, 2 runs (2 to 15 atoms): 14 to 28 s each on 8 vCPUs (AMD EPYC).", "optB88-vdW single point of a molecule in the DFT code, with a search for lower electronic states, 2 runs (2 to 15 atoms): 14 to 29 s each on 8 vCPUs (AMD EPYC).", "RPBE single point of a molecule in the DFT code, with a search for lower electronic states, 2 runs (2 to 15 atoms): 7 to 17 s each on 8 vCPUs (AMD EPYC).", "r²SCAN+rVV10 single point, with a search for lower electronic states, 3 runs (125 to 223 atoms): 850 to 1,664 s each on 32 vCPUs (AMD EPYC, Intel Xeon)."]}